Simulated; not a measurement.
{"formula": "Gd2O2(SeO4)", "space_group": "I-42m", "property": "orbital make-up of the electronic states", "method": {"name": "r²SCAN, with Löwdin's projections of the states", "program": "our DFT code", "known_error": "In our tests on 61 crystals, our DFT code and VASP agreed within 0.05 eV on a centre and 1 point on a share nine times in ten, but another choice of orbitals often changes a share by 10 to 60% of itself, and typically moves a centre by 0.1 eV, or by 0.3 for an early metal's d and 0.7 for a metal's p."}, "notes": ["Our DFT code projects the states on free atoms' orbitals, made orthogonal by Löwdin's method, and our own script averages over energy, so counts and shares are approximate.", "A shell's centre is the mean energy of the middle 80% of its filled states, over all its element's atoms, and its marks are the means around their 10% and 90% points. Its count includes its share of the bonds, so a formally empty shell has one too.", "What a shell has below the lowest energy that is counted, as in the 2s bands of N, O and F, is left out, so its count can be short.", "r²SCAN puts Gd's filled 4f states about 3 eV too high, and its empty ones too low.", "Energies are from the valence-band top, and states are counted down to −12 eV. A shell may have gaps between its marks, so its centre is a mean and needn't be a level. Weight in a distant band can pull a mark far out, and the centre too.", "The shares of the highest filled and the lowest empty state are means over any states that are degenerate with them. Those within 0.3 eV can differ, since a flatter band nearby can outweigh that state.", "The d shell of Gd is wide enough to take in part of the neighbours' states, so its weight in the filled states can be too high.", "These states are calculated without spin–orbit coupling, which would split Gd 4f and Se 4p.", "The remaining notes are on the crystal's structure and ground state.", "The gap in r²SCAN is typically 20 to 30% too narrow, by our tests.", "r²SCAN can choose the wrong magnetic order, or give one to a crystal that really has none."], "caution": "Some of these results are doubtful; see the notes after them.", "structure": {"cell": {"a": 4.084, "c": 15.123}, "sites": [["Gd", "4e", 0, 0, 0.3208], ["Se", "2a", 0, 0, 0], ["O", "4d", 0, 0.5, 0.25], ["O", "8i", 0.2242, 0.2242, 0.066]], "relaxed_in": "r²SCAN", "starting_structure": "a calculated one, made by putting other elements into a structure from the Materials Project or the Crystallography Open Database and relaxing it with the learned potential PET-OMat"}, "values": {"filled_shells": {"Gd 5d": {"electrons_per_atom": 1.2, "centre_eV": -2.16, "lower_mark_eV": -5.0, "upper_mark_eV": -0.8}, "Gd 4f": {"electrons_per_atom": 7.1, "centre_eV": -2.07, "lower_mark_eV": -2.4, "upper_mark_eV": -1.3}, "Se 4p": {"electrons_per_atom": 1.4, "centre_eV": -5.85, "lower_mark_eV": -6.1, "upper_mark_eV": -4.0}, "O 2p": {"electrons_per_atom": 4.9, "centre_eV": -1.97, "lower_mark_eV": -5.4, "upper_mark_eV": -0.4}}, "shares_within_0.3_eV_of_the_valence_band_top_percent": {"O 2p": 86, "Gd 4f": 8, "Gd 5d": 3, "the rest": 3}, "shares_within_0.3_eV_of_the_conduction_band_bottom_percent": {"O 2p": 24, "Gd 4f": 11, "Gd 5d": 6, "the rest": 59}, "shares_of_the_highest_filled_state_percent": {"O 2p": 88, "Gd 4f": 8, "Gd 5d": 2, "the rest": 3}, "shares_of_the_lowest_empty_state_percent": {"O 2p": 21, "Gd 4f": 5, "Gd 5d": 5, "the rest": 68}}, "ground_state": {"method": "r²SCAN", "program": "our DFT code", "energy_above_hull_meV_per_atom": 71, "magnetic_order": "antiferromagnetic"}, "notes_on_the_results": {"notes": ["The rest of the states lies in shells that aren't named, such as most elements' outer s, or in no orbital, as between the atoms. At the conduction-band bottom it is so large that the named shells are a poor description. Most metals' empty p shells aren't projected on, so their neighbours' counts and shares take in part of that weight.", "The remaining notes are on the crystal's structure and ground state.", "The crystal lies 71 meV per atom above another structure of this formula, one built by analogy with a form of La₂SO₆, in space group C2/c."]}, "run_times": {"this_property": ["Our DFT code, r²SCAN single point with density of states (9 atoms, 7×7×7 k-mesh, 14×14×14 k-mesh for the density of states, spin-polarised): 76 s on 16 vCPUs (AMD EPYC)."]}}